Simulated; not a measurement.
{"formula": "PbTe", "space_group": "Fm-3m", "property": "point defect", "of": {"defect": "Pb on Te's site"}, "method": {"name": "r²SCAN+rVV10 supercell at one k-point, searched from several starting structures in PBEsol, corrected for its size, and set against HSE06's band edges, with the energies of the states that are stable or nearly so from a larger supercell of 128 atoms", "program": "VASP 6.6.1, with our DFT code for the band edges and the permittivity, and pydefect 0.10.1 for the correction", "known_error": "This sort of defect wasn't checked systematically, but donors' levels deeper than 0.1 eV were 0.4 eV from measured ones on average, and anion vacancies' 0.6 eV; formation energies were 0.5 eV off for Schottky and Frenkel pairs, nearly all in halides, and a like calculation of neutral oxygen vacancies was 0.8 eV off; those tests had no larger supercell."}, "notes": ["Charges from +4 to −2 were calculated, in a supercell of 54 atoms whose images lie 13.8 Å apart. There, at one mean-value k-point, away from Γ, VASP relaxed 27 defect structures with PBEsol, and then, with r²SCAN+rVV10, the best at each charge that the defect held. A relaxation stops, often at its first step in the second functional, once it is predicted to gain under 4 meV more in the first or 8 meV in the second, and that gain is counted. One that runs out of steps may have up to 50 meV left. The size correction (after Kumagai and Oba) uses a static permittivity of over 200.", "The remaining notes are on the crystal's structure and ground state.", "The ground state's two gaps alone don't show whether spin–orbit coupling has inverted the bands.", "Without spin–orbit coupling, the gap in r²SCAN+rVV10 of a compound of Pb, Bi or Po can be far wider than the real one, as it is in PbTe and Bi₂Te₃.", "With spin–orbit coupling a gap in r²SCAN+rVV10 is usually too narrow, unless the bands are inverted, so it needn't be nearer the real one than the gap without."], "caution": "Some of these results are doubtful; see the notes after them.", "structure": {"cell": {"a": 6.492}, "sites": [["Pb", "4a", 0, 0, 0], ["Te", "4b", 0.5, 0.5, 0.5]], "relaxed_in": "r²SCAN+rVV10", "starting_structure": "a measured one from the Crystallography Open Database"}, "values": {"host_band_gap_eV": 1.15, "stable_charges": null, "transition_levels": [{"charges": "+4/0", "above_valence_band_eV": null, "below_conduction_band_eV": null}, {"charges": "0/-1", "above_valence_band_eV": null, "below_conduction_band_eV": null}, {"charges": "-1/-2", "above_valence_band_eV": 0.49, "below_conduction_band_eV": 0.66}], "formation_energy_with_fermi_level_at_valence_band_top_eV": {"+4": -0.26, "+3": 0.5, "+2": 1.06, "+1": 1.13, "0": null, "-1": 1.95, "-2": 2.43}, "formation_energy_with_fermi_level_in_mid_gap_eV": null, "growth_for_these_energies": {"favours_the_defect": "most", "chemical_potentials_from_elements_at_0_K_eV": {"Pb": 0.0, "Te": -0.98}, "in_equilibrium_with": ["elemental Pb"]}, "opposite_growth": {"chemical_potentials_from_elements_at_0_K_eV": {"Pb": -0.98, "Te": 0.0}, "in_equilibrium_with": ["elemental Te"], "adds_to_formation_energy_eV": 1.96}, "unpaired_electrons": {"+4": 0, "0": 0, "-1": 1, "-2": 0}, "capture_of_a_carrier": {"charge_before": -1, "captures": "electron", "zero_phonon_line_eV": 0.66, "relaxation_energy_eV": 0.12, "mean_phonon_energy_meV": 10, "huang_rhys_factor": 11.7, "classical_barrier_to_nonradiative_capture_eV": 0.6, "emission_peak_if_radiative_eV": 0.54, "emission_width_at_300_K_eV": 0.19}}, "ground_state": {"method": "r²SCAN+rVV10", "program": "our DFT code", "energy_above_hull_meV_per_atom": 0, "magnetic_order": "none"}, "notes_on_the_results": {"notes": ["Aligned by the mean electrostatic potential, HSE06's valence-band top lies 0.13 eV below r²SCAN+rVV10's, and its conduction-band bottom 0.01 eV above r²SCAN+rVV10's, whose gap is 1.02 eV with the supercell's settings. These values leave out spin–orbit coupling, which narrows the ground state's gap by 0.93 eV. Unless it is said below, a deep level stays put while those edges move, so its depth changes by that edge's shift.", "With r²SCAN+rVV10, VASP also relaxed the states that are stable or nearly so in a larger supercell, of 128 atoms whose images lie 18.4 Å apart, and corrected them likewise. That changed their energies by −0.11 eV at +4, −0.01 eV at +3, +0.17 eV at +2, −0.17 eV at +1, −0.04 eV at 0, −0.01 eV at −1 and 0.00 eV at −2. The results include those changes, while the structures, the relaxation that follows a capture and any other state's energy are the first cell's. Counting from the valence-band top, the first cell alone gave (+4/−1) at 0.42 eV; (−1/−2) at 0.49 eV. Not all of that is settled.", "At a charge of −2, it has 6 Pb at 3.10 Å, where Te had 6 Pb at 3.25 Å. At a charge of −1, with one unpaired electron, it has 6 Pb at 3.06 to 3.24 Å, where Te had 6 Pb at 3.25 Å. At a charge of +4, it has 3 Te at 3.06 to 3.11 Å and 3 Pb at 3.19 to 3.26 Å, where Te had 6 Pb at 3.25 Å (of which 3 Pb are now 4.85 to 4.90 Å away), and lies 2.0 Å off the site.", "At a charge of +2 it or the atoms near it can rearrange, but the best such structure that was found misses being stable by 0.43 eV where it comes nearest: it has 3 Pb at 2.99 to 3.32 Å and 2 Te at 3.15 Å, where Te had 6 Pb at 3.25 Å (of which 3 Pb are now 4.23 to 4.40 Å away), and lies 1.5 Å off the site, and one Pb atom has moved 1.0 Å away from the defect's site.", "At a charge of −1 the defect can capture an electron from the conduction-band bottom, which frees 0.66 eV. The atoms then move, by 7.5 amu^½ Å in mass-weighted distance, and give 0.12 eV to phonons, so the emission peaks at 0.54 eV. Of that relaxation, 0.03 eV is the correction for the cell's size, mostly for the ions' polarisation beyond it. The motion and its forces are only those within the cell. By the forces that set off that motion, the phonons' mean energy is 10 meV, and so the Huang–Rhys factor is 12. That makes the band 0.08 eV wide at half its height in the cold, and 0.19 eV at 300 K. The two states' parabolas cross 0.60 eV up, which is the classical barrier to capture without light. Any error in HSE06's gap passes into these energies. Stiff modes rule the phonons' mean energy, so the Huang–Rhys factor is a lower bound. In our tests in GaN, this method's emission peaks were 0.15 to 0.9 eV too low.", "The closed shell at a charge of 0 came out unstable beside a stable open one, from whose structure it wasn't started. So a lower form or spin of it may have been missed, and its energy and levels aren't settled. That charge may be the lowest in mid-gap, so the energy there isn't settled.", "These numbers aren't settled, and are only for information. The charges that came out stable are +4, −1 and −2. With the Fermi level at the valence-band top, the formation energy came out at 1.82 eV at a charge of 0. Counted from the valence-band top, the runs put the level (+4/−1) at 0.44 eV. In mid-gap the formation energy came out at 1.28 eV.", "With the Fermi level less than 0.06 eV above the valence-band top its energy is below zero, so it would form until it had pushed the Fermi level back.", "Its structure at a charge of 0 isn't described here, and may differ by bonds that are broken or made. No charge more positive than +4 was calculated, though it may reach one, so a level may be missing, and the formation energy too high. At a charge of +4 it has moved so far that it is really an interstitial beside a vacancy. Only the nearest neighbours are listed, so longer bonds may be left out."]}, "run_times": {"this_property": ["Our DFT code, r²SCAN single point, 2 runs (2 atoms): 3 s (8×8×8 k-mesh) and 6 s (5×5×5 k-mesh) on 4 vCPUs (Intel Xeon).", "Our DFT code, r²SCAN single point with band energies, 3 runs (2 atoms): from 3 s (5×5×5 k-mesh, bands at 47 k-points) to 5 s (5×5×5 k-mesh, bands at 13 k-points) on 4 vCPUs, summing to 12 s.", "Our DFT code, HSE06 single point with band energies (2 atoms, 6×6×6 k-mesh, bands at 1 k-point): 8 s on 16 vCPUs (AMD EPYC).", "Our DFT code, r²SCAN DFPT Γ-point phonons, permittivity and Born charges with their ground state (2 atoms, 7×7×7 k-mesh, 11×11×11 k-mesh for the density and further k-points of its own for the field's response): 38 s on 4 vCPUs (AMD EPYC).", "Our DFT code, r²SCAN DFPT Γ-point phonons with their ground state (2 atoms, 11×11×11 k-mesh): 12 s on 4 vCPUs (AMD EPYC).", "pydefect, finite-size charge corrections, 35 runs: 2 to 3 s each on 4 vCPUs, summing to 73 s.", "Its runs, timed or not, include those on the perfect crystal, and any on an element, but not those behind its hull of competing phases."]}}